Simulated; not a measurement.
{"formula": "Y4MgAg3", "space_group": "Pmmm", "property": "Bader charges", "method": {"name": "r²SCAN, with Bader's analysis of the density", "program": "our DFT code", "known_error": "In our tests on over 100 crystals, our DFT code's and VASP's mean charges of an element differed by 0.01 e in the median, and by about 0.3 e at most, in perchlorates, where our DFT code's match a calculation with all the electrons."}, "notes": ["Sites are numbered by element in the order of the structure's list, and are given only where an element's atoms differ by 0.05 e or more.", "A Bader charge is not an oxidation state: in a salt it's usually smaller, and in an alloy it also counts how the atoms share the space.", "Our own script averages the atoms' charges, and gives any maximum of the density on a bond between two like atoms of a non-metal or metalloid to those atoms.", "Electrons between the atoms, as in an electride, count as an atom's unless the density has a maximum there."], "values": {"mean_charges_e": {"Y": 1.45, "Mg": -0.29, "Ag": -1.84}, "charges_of_unlike_sites_e": {"Y1": 1.29, "Y2": 1.57, "Y3": 1.47, "Ag1": -1.66, "Ag2": -1.93}, "mean_basin_volumes_Å3": {"Y": 18.7, "Mg": 22.5, "Ag": 33.3}}, "structure": {"cell": {"a": 3.68, "b": 5.181, "c": 10.332}, "sites": [["Y", "1a", 0, 0, 0], ["Y", "1c", 0, 0, 0.5], ["Y", "2r", 0, 0.5, 0.26], ["Mg", "1f", 0.5, 0.5, 0], ["Ag", "1h", 0.5, 0.5, 0.5], ["Ag", "2s", 0.5, 0, 0.2408]], "relaxed_in": "r²SCAN", "starting_structure": "a calculated one from the Alexandria database"}, "ground_state": {"method": "r²SCAN", "program": "our DFT code", "energy_above_hull_meV_per_atom": 13, "magnetic_order": "none"}, "run_times": {"this_property": ["Our DFT code, r²SCAN single point with Bader charges (8 atoms, 440 k-points): 28 s on 4 vCPUs (AMD EPYC)."]}}